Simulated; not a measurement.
{"formula": "CuCr3O8", "space_group": "C2/m", "property": "orbital make-up of the electronic states", "method": {"name": "r²SCAN+U (U = 3 eV on Cu and 1 eV on Cr), with Löwdin's projections of the states", "program": "our DFT code", "known_error": "In our tests on eleven compounds of Cr to Ni, VASP's U, which acts on other orbitals than our DFT code's, gave the d states 1 to 9 points more of the valence edge, in one made the lowest empty state another band's, and moved the d states' centre up by up to 0.4 eV and the anion's p down by up to 0.6 in the five where those were compared, while another choice of orbitals often changes a share by 10 to 60% of itself."}, "notes": ["Our DFT code projects the states on free atoms' orbitals, made orthogonal by Löwdin's method, and our own script averages over energy, so counts and shares are approximate.", "A shell's centre is the mean energy of the middle 80% of its filled states, over all its element's atoms, and its marks are the means around their 10% and 90% points. Its count includes its share of the bonds, so a formally empty shell has one too.", "What a shell has below the lowest energy that is counted, as in the 2s bands of N, O and F, is left out, so its count can be short.", "Energies are from the valence-band top, and states are counted down to −12 eV. A shell may have gaps between its marks, so its centre is a mean and needn't be a level. Weight in a distant band can pull a mark far out, and the centre too.", "The U lowers the filled states of the shell that it acts on and raises the empty ones, so these figures depend on its size.", "The shares of the highest filled and the lowest empty state are means over any states that are degenerate with them. Those within 0.3 eV can differ, since a flatter band nearby can outweigh that state.", "The rest of the states lies in shells that aren't named, such as most elements' outer s, or in no orbital, as between the atoms. Most metals' empty p shells aren't projected on, so their neighbours' counts and shares take in part of that weight.", "The remaining notes are on the crystal's structure and ground state.", "In our tests on oxides, the gap in r²SCAN with a U missed measured ones by 0.5 eV on average, and was about as often too wide as too narrow.", "r²SCAN+U can choose the wrong magnetic order, or give one to a crystal that really has none."], "caution": "The crystal's structure or ground state is in some doubt; see the notes after the results.", "structure": {"cell": {"a": 8.204, "b": 5.493, "c": 6.365, "beta": 93.05}, "sites": [["Cu", "2a", 0, 0, 0], ["Cr", "2c", 0, 0, 0.5], ["Cr", "4i", 0.3523, 0, 0.2643], ["O", "4i", 0.2402, 0, 0.0495], ["O", "4i", 0.2333, 0, 0.4629], ["O", "8j", 0.0311, 0.2459, 0.7259]], "relaxed_in": "r²SCAN+U (U = 3 eV on Cu and 1 eV on Cr)", "starting_structure": "a calculated one from the Alexandria database"}, "values": {"filled_shells": {"Cu 3d": {"electrons_per_atom": 9.6, "centre_eV": -1.85, "lower_mark_eV": -4.4, "upper_mark_eV": -0.7}, "Cr 3d": {"electrons_per_atom": 3.9, "centre_eV": -4.85, "lower_mark_eV": -6.7, "upper_mark_eV": -1.5}, "O 2p": {"electrons_per_atom": 4.7, "centre_eV": -4.49, "lower_mark_eV": -6.5, "upper_mark_eV": -2.3}}, "shares_within_0.3_eV_of_the_valence_band_top_percent": {"Cu 3d": 53, "O 2p": 23, "Cr 3d": 19, "the rest": 5}, "shares_within_0.3_eV_of_the_conduction_band_bottom_percent": {"Cr 3d": 60, "O 2p": 31, "Cu 3d": 2, "the rest": 8}, "shares_of_the_highest_filled_state_percent": {"Cu 3d": 50, "O 2p": 24, "Cr 3d": 20, "the rest": 6}, "shares_of_the_lowest_empty_state_percent": {"Cr 3d": 62, "O 2p": 28, "Cu 3d": 3, "the rest": 7}, "other_spins_edge_below_the_valence_band_top_eV": 0.5, "other_spins_edge_above_the_conduction_band_bottom_eV": 0.19, "top_and_bottom_have_opposite_spins": false}, "ground_state": {"method": "r²SCAN+U", "program": "our DFT code", "energy_above_hull_meV_per_atom": 45, "magnetic_order": "ferromagnetic"}, "notes_on_the_results": {"notes": ["The remaining notes are on the crystal's structure and ground state.", "The electrons with a U may settle in several states, and this is the lowest that a search found in this cell."]}, "run_times": {"this_property": ["Our DFT code, r²SCAN+U single point with density of states (12 atoms, 245 k-points, 1,296-point k-mesh for the density of states, spin-polarised): 56 s on 16 vCPUs (AMD EPYC)."]}}